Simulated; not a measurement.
{"formula": "CaPdPtGa5", "space_group": "Imm2", "property": "Bader charges", "method": {"name": "r²SCAN, with Bader's analysis of the density", "program": "our DFT code", "known_error": "In our tests on over 100 crystals, our DFT code's and VASP's mean charges of an element differed by 0.01 e in the median, and by about 0.3 e at most, in perchlorates, where our DFT code's match a calculation with all the electrons."}, "notes": ["A Bader charge is not an oxidation state: in a salt it's usually smaller, and in an alloy it also counts how the atoms share the space.", "Our own script averages the atoms' charges, and gives any maximum of the density on a bond between two like atoms of a non-metal or metalloid to those atoms.", "Electrons between the atoms, as in an electride, count as an atom's unless the density has a maximum there.", "The values leave out spin–orbit coupling."], "structure": {"cell": {"a": 3.989, "b": 7.307, "c": 9.935}, "sites": [["Ca", "2a", 0, 0, 0], ["Pd", "2b", 0, 0.5, 0.2415], ["Pt", "2b", 0, 0.5, 0.7536], ["Ga", "2b", 0, 0.5, 0.999], ["Ga", "4d", 0, 0.1938, 0.6394], ["Ga", "4d", 0, 0.1947, 0.3525]], "relaxed_in": "r²SCAN", "starting_structure": "a calculated one from the Open Quantum Materials Database"}, "values": {"mean_charges_e": {"Ca": 1.44, "Pd": -1.05, "Pt": -1.47, "Ga": 0.22}, "mean_basin_volumes_Å3": {"Ca": 14.5, "Pd": 21.9, "Pt": 24.8, "Ga": 16.7}}, "ground_state": {"method": "r²SCAN", "program": "our DFT code", "energy_above_hull_meV_per_atom": 58, "magnetic_order": "none"}, "run_times": {"this_property": ["Our DFT code, r²SCAN single point with Bader charges (8 atoms, 640 k-points): 44 s on 4 vCPUs (AMD EPYC)."]}}